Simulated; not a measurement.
{"property": "binding of a point defect to a dislocation", "host": "GaN", "host_structure": "wurtzite", "dislocation": "perfect basal screw dislocation", "burgers_vector": "1/3⟨11-20⟩, 3.18 Å long", "line": "⟨11-20⟩", "form": "shuffle set, in the middle of a six-membered ring (rings as seen along the line)", "defect": "interstitial Na", "series": ["Interstitials at the perfect basal screw dislocation (shuffle set) in GaN, by defect", "Interstitial Na at the dislocations of GaN, by dislocation"], "definition": "The defect's energy in the perfect crystal less that at its best place found at the core, each over the same cell without it, so that a positive value means attraction. The defect is defined by the atoms added and removed, and may take any shape. The main value has the Fermi level at the middle of each method's own gap, and on each side the charge that HSE06 makes stable there, among those found. The cores' own bands keep their filling.", "cell": "A periodic cell of 576 atoms, 12.7 Å long along the line, has two straight dislocations of opposite sign. Each lies 16 Å from the nearest other, and the cell was strained to cancel its mean stress, except along the line. They were begun undissociated, and the cell is too small for widely split partials. One dislocation takes the defect.", "method": "Plane-wave PAW DFT in our DFT code, at 0 K, with no vibrations or spin–orbit coupling. Every run has a cutoff of 330 eV (the middle of its fade, and below the program's default for many elements) and Gaussian smearing of 0.01 eV. r²SCAN relaxed the structures, at its own lattice. The values in HSE06 and a dielectric-dependent r²SCAN hybrid (18.4% exact exchange, which is 1/ε∞ in r²SCAN) are single points on those. Each supercell's energy follows our DFT code's search for lower electronic states, magnetic ones included. The reference is a perfect supercell of 576 atoms with the same length along the line. Forces are under 0.02 eV/Å, at the k-point (¼, ¼, ¼). Charged cells have Kumagai and Oba's correction, with r²SCAN's static permittivity (a mean of 9.9), and the two cells are aligned by the potential at the atoms farthest from the cores. A charge counts only where our own test finds its carriers bound to the defect, and not spread through the cell or along a core. A carrier that only a hybrid's own relaxation would trap is missed.", "search": "At the core the learned potential PET-MAD made 96 relaxations, from unlike hollows and other places and from random leaps. At each charge of the main search another learned potential relaxed 76 starts. In 240 more in all, the interstitial had changed places with a near atom. DFT relaxed 21 structures: the lowest of those, and at other charges its own lowest and some with a bond opened. The perfect crystal was searched likewise, with 2 in DFT.", "known_errors": "This kind of calculation missed its small check against measurements. In Si, r²SCAN binds neutral O 44% and neutral B 90% more strongly than measured, and neutral Au 53% more weakly, though measurements average over sites. A weaker check of sites, mostly against images of nitride alloys, passed with 9 of 10: in eight cases in GaN, AlN and diamond (four from one experiment) r²SCAN puts the solute on the observed side of the core, as its size alone would, and in GaN it picks the dislocation that gathers more Al, but not the one that gathers more Mg. Binding energies in other hosts, and the charge levels, are unchecked. In 15 repeats, a cell with 1.8 times the atoms changed r²SCAN's binding by 0.025 eV (3%) on average, and by up to 0.08 eV (20%) for a charged dopant in GaAs. In 5, a longer line changed it by 0.016 eV (1%) on average. In 29 random cases, two searches from different seeds, one twice as wide and neither with exchanges of atoms, gave main values within 0.05 eV in 25. For a vacancy and an interstitial in SiC they differed by 0.6 and 0.7 eV (19 and 66%). In 6 cases the energy at some charge differed by over 0.1 eV, so the other charges and the levels are less sure. On 67 bindings in 14 semiconductors, r²SCAN in VASP differed by 0.024 eV (2%) on average, and at most by 0.18 eV (43%), for Cu in InP. That leaves out five in which VASP ended in another spin state, and those in which it gave no value. In 58 tests of r²SCAN, PBEsol and RPBE on small cells, these settings gave forces within 0.5% of those at 600 eV with the default cores.", "doubts": ["Some of these results are doubtful; see the notes after them."], "charge": {"at_the_core": 1, "in_the_perfect_crystal": 1}, "binding_energy_eV": {"r²SCAN": 0.65, "HSE06": 0.63, "dielectric-dependent r²SCAN hybrid": 0.74}, "agreement": "All find attraction. They span 0.11 eV, or 16% of their mean size.", "by_charge": {"+3": {"r²SCAN at the core": "leaves holes in a band", "r²SCAN in the perfect crystal": "not calculated"}, "+2": {"r²SCAN at the core": "5 N + 4 Ga at 2.11–2.63 Å, 1.0 μB", "r²SCAN in the perfect crystal": "not calculated"}, "+1": {"r²SCAN at the core": "5 N + 1 Ga at 2.07–2.41 Å, 0.0 μB", "r²SCAN in the perfect crystal": "6 N + 6 Ga at 2.13–2.57 Å, 0.0 μB", "binding_eV": {"r²SCAN": 0.65, "HSE06": 0.63}}, "0": {"r²SCAN at the core": "5 N + 2 Ga at 2.09–2.57 Å, 1.0 μB", "r²SCAN in the perfect crystal": "leaves electrons in a band"}, "−1": {"r²SCAN at the core": "5 N + 2 Ga at 2.11–2.60 Å, 0.0 μB", "r²SCAN in the perfect crystal": "not calculated"}, "−2": {"r²SCAN at the core": "leaves electrons in a band", "r²SCAN in the perfect crystal": "not calculated"}, "−3": {"r²SCAN at the core": "leaves electrons in a band", "r²SCAN in the perfect crystal": "not calculated"}}, "charge_levels": {"about": "Transitions between the charges that count, in eV above the perfect crystal's valence edge, so with no shallow, hydrogen-like ones. HSE06 has only the charges that r²SCAN makes stable, or nearly so, in or near its gap, at the core or in the crystal. The core's are given only within the window in which the clean core stays neutral, as judged by the clean array's bands and by opening a bond to trap two carriers, with like trials of one. Here it's narrowed by a deeper trap, which separate runs found by relaxing a guest's charged form without the guest.", "r²SCAN": {"crystal's_gap": 2.37, "in_the_perfect_crystal": "none found", "window": [0.16, 2.15], "at_the_core": {"+2/+1": 0.25, "+1/0": 1.29, "0/−1": 1.73}, "binding_eV_with_the_Fermi_level_at_the_window's_ends": [0.73, 1.93]}, "HSE06": {"crystal's_gap": 3.21, "in_the_perfect_crystal": "none found", "window": [0.24, 2.98], "at_the_core": {"+2/+1": 0.69, "+1/0": 1.93, "0/−1": 2.21}, "binding_eV_with_the_Fermi_level_at_the_window's_ends": [1.08, 2.46]}}, "by_place": {"about": "r²SCAN's binding at each unlike place that it relaxed, with the charge +1 there and in the perfect crystal.", "columns": ["x from the core's middle (Å)", "y", "the clean site's volume (% over the crystal's)", "nearest atoms", "binding (eV)"], "rows": [[-0.6, 0.8, 2.3, "5 N + 1 Ga at 2.07–2.41 Å", 0.65], [-2.0, -1.8, 0.8, "5 N + 3 Ga at 2.05–2.55 Å", 0.62], [-2.5, 2.4, 0.7, "6 N + 4 Ga at 2.20–2.48 Å", 0.33]]}, "structures_in_r²SCAN": {"about": "Of the main states. Atoms are given in Å from the guest, with z along the line, and at the core y normal to (0001). The crystal's nearest neighbours are 1.95 Å apart. An interstitial's clean site is the six nearest atoms of the clean cell. A Löwdin charge depends on its basis, and suits only a comparison of the two places.", "clean_core": {"period_ang": 3.18, "in_6.37_ang_of_line": {"rings_of_3_4_5_or_7_atoms": {}, "atoms_without_their_four_usual_neighbours": {}}, "shortest_and_longest_bonds_ang": {"Ga–N": [1.9, 2.14]}, "least_and_greatest_bond_angle_deg": [91, 130]}, "at_the_core": {"ang_from_the_core's_middle": 1.0, "clean_site's_Voronoi_volume_percent_over_the_crystal's": 2.3, "electron's_potential_energy_at_the_clean_site_over_the_far_atoms'_eV": -0.06, "nearest_atoms": "5 N + 1 Ga at 2.07–2.41 Å", "host_atoms_that_moved_over_0.3_bonds": 2, "Lowdin_charge_e": 0.85, "moment_added_to_the_cell_muB": 0.0, "charge_correction_eV": 0.09, "atoms": ["Na 0.00 0.00 0.00", "N -1.53 0.10 1.40", "N 1.55 0.26 1.58", "N -0.20 -2.29 0.28", "Ga 0.03 1.33 -1.92", "N -1.37 0.18 -1.97", "N 1.65 0.32 -1.73", "Ga 1.64 -1.74 0.99", "Ga -1.26 -1.70 -1.51", "Ga -0.34 0.92 2.50", "Ga 2.56 0.97 0.01", "Ga -1.29 -1.73 1.79", "N -0.17 2.98 -1.05", "Ga 1.60 -1.67 -2.30", "N 2.56 -2.27 -0.68", "Ga -3.16 0.91 1.21"]}, "in_the_perfect_crystal": {"nearest_atoms": "6 N + 6 Ga at 2.13–2.57 Å", "host_atoms_that_moved_over_0.3_bonds": 0, "Lowdin_charge_e": 0.87, "moment_added_to_the_cell_muB": 0.0, "charge_correction_eV": 0.1, "atoms": ["Na 0.00 0.00 0.00", "N -0.94 1.01 1.62", "N 1.87 1.01 0.00", "N -0.94 1.01 -1.62", "Ga -1.02 -1.03 1.75", "Ga -1.02 -1.03 -1.75", "Ga 2.03 -1.03 0.00", "N 0.91 -1.56 1.58", "N 0.91 -1.56 -1.58", "N -1.83 -1.56 0.00", "Ga 0.95 1.71 1.65", "Ga 0.95 1.71 -1.65", "Ga -1.92 1.71 0.00"]}}, "notes_on_the_results": {"doubts": ["Atoms over two bonds from the defect moved by up to 0.6 Å, so the core has shifted or been rebuilt, and the value holds for one defect in each 13 Å of line."]}, "run_times": ["r²SCAN relaxation of the host alone in the dipole's cell, with a search for lower electronic states, in our DFT code (576 atoms): 417 s on 32 vCPUs (AMD EPYC).", "a search of a defect's sites and shapes, with the learned potential PET-MAD, 2 runs (576 atoms): 283 to 715 s each on 16 vCPUs (AMD EPYC, Intel Xeon).", "r²SCAN relaxation of the defect in the dipole's cell, with a search for lower electronic states, in our DFT code, 21 runs (577 atoms): 31 to 135 s each on one H100.", "relaxations with a learned potential, and not DFT, 16 runs (577 atoms): 5 to 30 s each on one shared H100.", "r²SCAN relaxation of the host after the guest has left, in the dipole's cell, with a search for lower electronic states, in our DFT code, 8 runs (576 atoms): 32 to 40 s each on one H100.", "HSE06 single point of the defect in the dipole's cell, with a search for lower electronic states, in our DFT code, 4 runs (577 atoms): 63 to 71 s each on one H100.", "HSE06 single point of the host alone in the dipole's cell, with a search for lower electronic states, in our DFT code (576 atoms): 57 s on one H200.", "r²SCAN relaxation of carriers that the clean core traps, in the dipole's cell, with a search for lower electronic states, in our DFT code, 4 runs (576 atoms): 450 to 2,179 s each on 32 vCPUs (AMD EPYC, Intel Xeon).", "dielectric-dependent r²SCAN hybrid single point of the defect in the dipole's cell, with a search for lower electronic states, in our DFT code (577 atoms): 77 s on one H100.", "dielectric-dependent r²SCAN hybrid single point of the host alone in the dipole's cell, with a search for lower electronic states, in our DFT code (576 atoms): 71 s on one H200.", "r²SCAN relaxation of the host alone in the perfect supercell, with a search for lower electronic states, in our DFT code (576 atoms): 513 s on 32 vCPUs (AMD EPYC).", "r²SCAN relaxation of the defect in the perfect supercell, with a search for lower electronic states, in our DFT code, 2 runs (577 atoms): 29 to 34 s each on one H100.", "HSE06 single point of the defect in the perfect supercell, with a search for lower electronic states, in our DFT code (577 atoms): 63 s on one H100.", "HSE06 single point of the host alone in the perfect supercell, with a search for lower electronic states, in our DFT code (576 atoms): 57 s on one H200.", "dielectric-dependent r²SCAN hybrid single point of the defect in the perfect supercell, with a search for lower electronic states, in our DFT code (577 atoms): 80 s on one H100.", "dielectric-dependent r²SCAN hybrid single point of the host alone in the perfect supercell, with a search for lower electronic states, in our DFT code (576 atoms): 70 s on one H200."]}